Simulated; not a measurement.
{"formula": "GeO2", "space_group": "I-4m2", "property": "lattice thermal conductivity", "of": {"temperature_K": 600}, "method": {"name": "the phonons' Boltzmann equation with three-phonon, four-phonon and isotope scattering, and wave-like tunnelling between branches, on forces from r²SCAN", "program": "The DFT code, and phono3py 4.13, with our own scripts for the force constants, the four-phonon rates and the isotopes' scattering", "known_error": "In our test of r²SCAN near 300 K on 44 crystals that are bonded in three dimensions, it lay typically 13% above single crystals' measured values and 50% above polycrystals', and one in ten was off by a factor of 2. Our first tests had four-phonon rates from the quartic constants alone. With this record's method, on r²SCAN's or r²SCAN+rVV10's forces from the DFT code, 68 crystals' conductivities near 300 K lay a median of 12% above their measured values, and missed them by a factor of 1.3 on average. Most of those have no molecular ion."}, "notes": ["The conductivity is a mean over directions, for the perfect lattice as it is at 0 K, whether or not that survives to this temperature.", "The force constants were fitted to the forces in 118 randomly displaced supercells, with Born charges found by perturbation theory with r²SCAN.", "The strongest bonds set the cubic forces' share, which says little of a loosely held atom.", "The carriers' medians are weighted by the heat that each mode carries, and that of the free path needn't be the product of the other two. These medians follow whichever modes still carry the heat, so more scattering can raise them.", "The carriers' speed along a direction is only its part that way, and the figures that name no direction are of the mean.", "Branches are counted from the lowest at each wavevector.", "The phonons' mesh has 550 wavevectors, and a listed mode's share of the heat is that of all its equivalent wavevectors together. The modes nearest Γ also stand for the longer waves that the mesh misses, so their shares, and those of the lowest frequencies, depend on the mesh. The four-phonon rates are sampled at random, so the lifetime and share of a mode that is scattered mostly that way can be far off.", "Tunnelling between branches is in the conductivity, and is left out of the shares of the heat and of the medians.", "An element's sites are numbered in the order in which the structure lists them.", "Wavevectors q are in the reciprocal axes of the conventional cell.", "The remaining notes are on the crystal's structure and ground state.", "The gap in r²SCAN is typically 20 to 30% too narrow, by our tests."], "caution": "Some of these results are doubtful; see the notes after them.", "values": {"conductivity_W_per_m_K": 4.5, "conductivity_by_axis_W_per_m_K": {"a": 3.1, "b": 3.1, "c": 7.3}, "isotopically_pure_conductivity_W_per_m_K": 4.5, "conductivity_in_100_nm_grains_W_per_m_K": 3.7, "conductivity_by_axis_within_one_100_nm_grain_W_per_m_K": {"a": 2.6, "b": 2.6, "c": 6.0}, "frequency_below_which_heat_is_carried_in_100_nm_grains_cm-1": {"50%": 69, "90%": 179}, "percent_of_heat_by_the_lowest_three_branches_in_100_nm_grains": 52, "lattice_thermal_diffusivity_mm2_per_s": 2.1, "isochoric_heat_capacity_MJ_per_m3_K": 2.16, "heat_carriers": {"median_free_path_nm": null, "median_speed_km_per_s": 2.6, "median_lifetime_ps": null, "percent_of_heat_capacity_that_carries_half_the_heat": null}, "heat_carriers_along_the_best_direction": {"median_speed_km_per_s": 2.5, "median_lifetime_ps": null, "percent_of_heat_capacity_that_carries_half_the_heat": null}, "heat_carriers_along_the_worst_direction": {"median_speed_km_per_s": 1.8, "median_lifetime_ps": null, "percent_of_heat_capacity_that_carries_half_the_heat": null}, "frequency_below_which_heat_is_carried_cm-1": {"50%": 60, "90%": 163}, "percent_of_heat_by_frequency_cm-1": {"0 to 25": 9, "25 to 50": 30, "50 to 75": 25, "75 to 100": 8, "100 to 125": 8, "125 to 150": 7, "150 to 175": 4, "175 to 200": 4, "200 to 225": 2, "over 225": 3}, "percent_of_heat_by_branch": {"1": 18, "2": 20, "3": 17, "4": 17, "5": 3, "6": 8, "7 to 36": 18}, "modes_that_carry_the_most_heat": [{"branch": 4, "at": "q = (1/5, 0, 0)", "equivalent_wavevectors": 4, "frequency_cm-1": 28, "speed_km_per_s": 4.0, "lifetime_ps": null, "percent_of_heat": null}, {"branch": 3, "at": "q = (1/5, 0, 1/11)", "equivalent_wavevectors": 8, "frequency_cm-1": 38, "speed_km_per_s": 3.8, "lifetime_ps": null, "percent_of_heat": null}, {"branch": 2, "at": "q = (1/5, 0, 1/11)", "equivalent_wavevectors": 8, "frequency_cm-1": 22, "speed_km_per_s": 2.3, "lifetime_ps": null, "percent_of_heat": null}, {"branch": 2, "at": "q = (0, 0, 1/11)", "equivalent_wavevectors": 2, "frequency_cm-1": 14, "speed_km_per_s": 2.4, "lifetime_ps": null, "percent_of_heat": null}, {"branch": 1, "at": "q = (0, 0, 1/11)", "equivalent_wavevectors": 2, "frequency_cm-1": 14, "speed_km_per_s": 2.4, "lifetime_ps": null, "percent_of_heat": null}, {"branch": 4, "at": "q = (1/5, 1/5, 0)", "equivalent_wavevectors": 4, "frequency_cm-1": 42, "speed_km_per_s": 4.1, "lifetime_ps": null, "percent_of_heat": null}, {"branch": 4, "at": "q = (1/5, 1/5, 1/11)", "equivalent_wavevectors": 8, "frequency_cm-1": 48, "speed_km_per_s": 3.8, "lifetime_ps": null, "percent_of_heat": null}, {"branch": 2, "at": "q = (1/5, 0, 2/11)", "equivalent_wavevectors": 8, "frequency_cm-1": 34, "speed_km_per_s": 2.5, "lifetime_ps": null, "percent_of_heat": null}], "heat_capacity_weighted_anharmonic_linewidth_percent_of_frequency": 3.1, "cubic_forces_at_classical_thermal_displacements_percent_of_harmonic": 21, "four_phonon_percent_of_heat_carrying_phonons_scattering": 17, "tunnelling_percent_of_conductivity": 7}, "structure": {"cell": {"a": 9.017, "c": 5.05}, "sites": [["Ge", "8g", 0.175, 0.175, 0], ["O", "8h", 0.1937, 0.6937, 0.25], ["O", "8i", 0.1967, 0, 0.1439]], "relaxed_in": "r²SCAN", "starting_structure": "a calculated one from the Alexandria database"}, "ground_state": {"method": "r²SCAN", "program": "dft", "energy_above_hull_meV_per_atom": 86, "magnetic_order": "none"}, "notes_on_the_results": {"notes": ["The isotopes' scattering is by Tamura's formula, with each atom's density of modes from our own sum over 27,777 wavevectors, in place of phono3py's widths.", "The four-phonon rates are our own sum of the golden rule. Beside the quartic constants, their amplitude has the cubic ones in second order, which cancel much of the quartic term where stiff bonds swing.", "Resonances, which the three-phonon rates already count, are subtracted from the four-phonon ones, and a rate that then falls below zero is set to zero.", "In a piezoelectric crystal single modes' lifetimes are sensitive to the dynamical quadrupoles, which are left out. So the listed modes have no lifetimes or shares of the heat, and only the speed is given for the carriers.", "The conductivity would be 24% higher without four-phonon scattering, and 3% lower in the relaxation-time approximation.", "Our own correction for the longest sound waves, which phono3py's mesh samples poorly, gives 6% of the conductivity.", "The grains' walls are taken to scatter every phonon. The conductivity in grains includes 0.33 W/(m K) of tunnelling, which was calculated again with the walls' scattering added to the modes' widths. The values by axis within one grain include tunnelling.", "Tunnelling isn't calculated again for the mean values without four-phonon scattering and with one isotope of each element, but is held at 0.33 W/(m K).", "By the fitted force constants, the lowest optical mode at Γ is 14 cm⁻¹, with 60% of its kinetic energy on O (56% on O1) and 40% on Ge; and the lowest mode of the waves that double the cell, at q = (1/2, 1/2, 0), is 30 cm⁻¹, with 55% of its kinetic energy on Ge and 45% on O (35% on O1). Under 40 cm⁻¹ the fit can be off by tens of cm⁻¹, and can hide a weak instability. A mode can be low because its atoms are heavy, so these shares needn't show which atom is held most loosely.", "In its harmonic spectrum, by frozen waves, a mode at Γ or on the zone's boundary is too soft, beside the calculation's noise, to be sure of its frequency or that it's real.", "The remaining notes are on the crystal's structure and ground state.", "The crystal's relaxation began in space group I-4 with 12 atoms in the primitive cell, and ended within 0.03 Å of the higher symmetry of space group I-4m2.", "The crystal lies 86 meV per atom above another structure of this formula, one from the Materials Project in space group P4_2/mnm."]}, "run_times": {"this_property": ["Drawing of randomly displaced supercells: 2 s on 4 vCPUs (Intel Xeon).", "r²SCAN single point, 82 runs: from 16 s (36 atoms, 6 k-points) to 50 s (60 atoms, 4 k-points) on 4 vCPUs (Intel Xeon), summing to 39 min.", "r²SCAN single point, 40 runs: from 7 s (48 atoms, 2×2×2 k-mesh) to 23 s (60 atoms, 2×2×2 k-mesh) on 16 vCPUs (Intel Xeon), summing to 8.3 min.", "r²SCAN DFPT permittivity and Born charges with their ground state (12 atoms, 45 k-points, further k-points of its own for the field's response): 9 s on 16 vCPUs (Intel Xeon).", "phono3py and our own script, phonon Boltzmann transport with three-phonon scattering and randomly sampled four-phonon processes, after a fit of force constants to given forces (12 atoms, 550 three-phonon q-points): 15 min on 16 vCPUs (AMD EPYC).", "Together these used 8.9 vCPU-hours."]}}